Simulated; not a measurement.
{"formula": "Sc5Ni2Ir", "space_group": "I4/mcm", "property": "Bader charges", "method": {"name": "r²SCAN, with Bader's analysis of the density", "program": "our DFT code", "known_error": "In our tests on over 100 crystals, our DFT code's and VASP's mean charges of an element differed by 0.01 e in the median, and by about 0.3 e at most, in perchlorates, where our DFT code's match a calculation with all the electrons."}, "notes": ["Sites are numbered by element in the order of the structure's list, and are given only where an element's atoms differ by 0.05 e or more.", "A Bader charge is not an oxidation state: in a salt it's usually smaller, and in an alloy it also counts how the atoms share the space.", "Our own script averages the atoms' charges, and gives any maximum of the density on a bond between two like atoms of a non-metal or metalloid to those atoms.", "Electrons between the atoms, as in an electride, count as an atom's unless the density has a maximum there.", "The values leave out spin–orbit coupling."], "values": {"mean_charges_e": {"Sc": 1.43, "Ni": -1.85, "Ir": -3.44}, "charges_of_unlike_sites_e": {"Sc1": 1.34, "Sc2": 1.45}, "mean_basin_volumes_Å3": {"Sc": 12.3, "Ni": 23.4, "Ir": 39.5}}, "structure": {"cell": {"a": 6.526, "c": 13.901}, "sites": [["Sc", "4c", 0, 0, 0], ["Sc", "16l", 0.1773, 0.6773, 0.1472], ["Ni", "8h", 0.3777, 0.8777, 0], ["Ir", "4a", 0, 0, 0.25]], "relaxed_in": "r²SCAN", "starting_structure": "a calculated one from the Alexandria database"}, "ground_state": {"method": "r²SCAN", "program": "our DFT code", "energy_above_hull_meV_per_atom": 17, "magnetic_order": "none"}, "run_times": {"this_property": ["Our DFT code, r²SCAN single point with Bader charges (16 atoms, 288 k-points): 77 s on 4 vCPUs (Intel Xeon)."]}}